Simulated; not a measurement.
{"series": "Wet etching by Br₂, as an oxidant, with 3 further water molecules: M(OH)₂ with two M′H₃ groups, one of which leaves", "what_changes": "the elements M and M′", "about": "These values are gathered from the members' own records, and the series may have further members that aren't given here. A pair of members is compared in the methods that have both. The methods disagree on it if two put it in opposite orders, each by more than any stated margin, and it's otherwise too close to tell if one is within that margin. Signs are counted likewise. A percentage is null where the mean size is within the margin. Agreement between methods doesn't show that they're right.", "quantities": [{"quantity": "the free-energy barrier at 25 °C, in kJ/mol, as the largest rise from the separate reactants, their complex or an intermediate", "methods_and_checks": ["Each cluster is a free molecule, whose name gives the bond that breaks after a dash, or as atoms 1 and 2 of its SMILES, and one step's rate isn't a film's etch rate. The functionals' values are def2-TZVPD single points by PySCF 2.15.1, in SMD water unless another continuum is named, on B3LYP-D4's structures, which a learned potential proposed, and with B3LYP-D4's vibrations. Any CCSD(T) is Psi4 1.11's DLPNO, with MP2's correction to the basis limit and ωB97M-V's solvation. The separate reactants are the cluster alone, and the etchant with its waters, each at 1 mol/L but for water, which is pure. Every method's barrier is along the path whose top is the lowest found by ωB97M-V, though it may start from a minimum beside that path, and every method's highest free energy is on that same path, which needn't be the lowest by the other methods. These calculations missed their check against measurements. ωB97M-V's barriers are 13 kJ/mol (17%) off on average for molecules in water, and order 49 of 53 clearly different pairs rightly, but its differences are about as far off as the measured ones are large. Against films' etch rates it's 27 kJ/mol (30%) off for Si, Ge and their compounds, and 44 (54%) too low for metals' oxides. It orders only 24 of 35 clear pairs of films rightly, and wrongly makes nitride faster than silica in dilute HF, and Ge slower than Si in H₂O₂.", "The products' complex is the lowest oxidised form that was found, which may lie further steps beyond the last saddle."], "members": [{"member": "Si(SiH₃)(OH)₂–SiH₃", "note": "Oxidation in one step.", "ωB97M-V": 70.3, "PBE0-D3(BJ)": 44.6, "r²SCAN-D4": 32.7, "LC-ωPBE-D3(BJ)": 79.1, "ωB97M-V in C-PCM": 69.9}, {"member": "Ge(SiH₃)(OH)₂–SiH₃", "note": "Oxidation in one step.", "ωB97M-V": 89.2, "PBE0-D3(BJ)": 59.8, "r²SCAN-D4": 47.1, "LC-ωPBE-D3(BJ)": 100.0, "ωB97M-V in C-PCM": 87.9}, {"member": "Ge(GeH₃)(OH)₂–GeH₃", "note": "Oxidation in one step.", "ωB97M-V": 84.1, "PBE0-D3(BJ)": 54.3, "r²SCAN-D4": 42.5, "LC-ωPBE-D3(BJ)": 95.2, "ωB97M-V in C-PCM": 82.9}], "agreement": {"margin": 4.0, "all methods": {"on_each_member's_sign": {"agree": 3, "disagree": 0}, "on_each_pair's_order": {"agree": 3, "disagree": 0}}, "PBE0-D3(BJ) against ωB97M-V": {"on_each_member's_sign": {"agree": 3, "disagree": 0}, "on_each_pair's_order": {"agree": 3, "disagree": 0}, "mean_difference": -28.3, "mean_absolute_difference_as_percent_of_the_mean_size": 34.9, "mean_absolute_difference_in_changes_between_members_as_percent_of_their_mean_size": 21.7}, "r²SCAN-D4 against ωB97M-V": {"on_each_member's_sign": {"agree": 3, "disagree": 0}, "on_each_pair's_order": {"agree": 3, "disagree": 0}, "mean_difference": -40.4, "mean_absolute_difference_as_percent_of_the_mean_size": 49.8, "mean_absolute_difference_in_changes_between_members_as_percent_of_their_mean_size": 23.8}, "LC-ωPBE-D3(BJ) against ωB97M-V": {"on_each_member's_sign": {"agree": 3, "disagree": 0}, "on_each_pair's_order": {"agree": 3, "disagree": 0}, "mean_difference": 10.2, "mean_absolute_difference_as_percent_of_the_mean_size": 12.6, "mean_absolute_difference_in_changes_between_members_as_percent_of_their_mean_size": 12.2}, "ωB97M-V in C-PCM against ωB97M-V": {"on_each_member's_sign": {"agree": 3, "disagree": 0}, "on_each_pair's_order": {"agree": 3, "disagree": 0}, "mean_difference": -0.967, "mean_absolute_difference_as_percent_of_the_mean_size": 1.2, "mean_absolute_difference_in_changes_between_members_as_percent_of_their_mean_size": 4.8}}}, {"quantity": "the path's highest free energy above the separate reactants at 25 °C, in kJ/mol", "methods_and_checks": ["Each cluster is a free molecule, whose name gives the bond that breaks after a dash, or as atoms 1 and 2 of its SMILES, and one step's rate isn't a film's etch rate. The functionals' values are def2-TZVPD single points by PySCF 2.15.1, in SMD water unless another continuum is named, on B3LYP-D4's structures, which a learned potential proposed, and with B3LYP-D4's vibrations. Any CCSD(T) is Psi4 1.11's DLPNO, with MP2's correction to the basis limit and ωB97M-V's solvation. The separate reactants are the cluster alone, and the etchant with its waters, each at 1 mol/L but for water, which is pure. Every method's barrier is along the path whose top is the lowest found by ωB97M-V, though it may start from a minimum beside that path, and every method's highest free energy is on that same path, which needn't be the lowest by the other methods. These calculations missed their check against measurements. ωB97M-V's barriers are 13 kJ/mol (17%) off on average for molecules in water, and order 49 of 53 clearly different pairs rightly, but its differences are about as far off as the measured ones are large. Against films' etch rates it's 27 kJ/mol (30%) off for Si, Ge and their compounds, and 44 (54%) too low for metals' oxides. It orders only 24 of 35 clear pairs of films rightly, and wrongly makes nitride faster than silica in dilute HF, and Ge slower than Si in H₂O₂.", "The products' complex is the lowest oxidised form that was found, which may lie further steps beyond the last saddle."], "members": [{"member": "Si(SiH₃)(OH)₂–SiH₃", "ωB97M-V": 70.3, "PBE0-D3(BJ)": 44.6, "r²SCAN-D4": 32.7, "LC-ωPBE-D3(BJ)": 79.1, "ωB97M-V in C-PCM": 69.9}, {"member": "Ge(SiH₃)(OH)₂–SiH₃", "ωB97M-V": 89.2, "PBE0-D3(BJ)": 59.8, "r²SCAN-D4": 47.1, "LC-ωPBE-D3(BJ)": 100.0, "ωB97M-V in C-PCM": 87.9}, {"member": "Ge(GeH₃)(OH)₂–GeH₃", "ωB97M-V": 84.1, "PBE0-D3(BJ)": 54.3, "r²SCAN-D4": 42.5, "LC-ωPBE-D3(BJ)": 95.2, "ωB97M-V in C-PCM": 82.9}], "agreement": {"margin": 4.0, "all methods": {"on_each_member's_sign": {"agree": 3, "disagree": 0}, "on_each_pair's_order": {"agree": 3, "disagree": 0}}, "PBE0-D3(BJ) against ωB97M-V": {"on_each_member's_sign": {"agree": 3, "disagree": 0}, "on_each_pair's_order": {"agree": 3, "disagree": 0}, "mean_difference": -28.3, "mean_absolute_difference_as_percent_of_the_mean_size": 34.9, "mean_absolute_difference_in_changes_between_members_as_percent_of_their_mean_size": 21.7}, "r²SCAN-D4 against ωB97M-V": {"on_each_member's_sign": {"agree": 3, "disagree": 0}, "on_each_pair's_order": {"agree": 3, "disagree": 0}, "mean_difference": -40.4, "mean_absolute_difference_as_percent_of_the_mean_size": 49.8, "mean_absolute_difference_in_changes_between_members_as_percent_of_their_mean_size": 23.8}, "LC-ωPBE-D3(BJ) against ωB97M-V": {"on_each_member's_sign": {"agree": 3, "disagree": 0}, "on_each_pair's_order": {"agree": 3, "disagree": 0}, "mean_difference": 10.2, "mean_absolute_difference_as_percent_of_the_mean_size": 12.6, "mean_absolute_difference_in_changes_between_members_as_percent_of_their_mean_size": 12.2}, "ωB97M-V in C-PCM against ωB97M-V": {"on_each_member's_sign": {"agree": 3, "disagree": 0}, "on_each_pair's_order": {"agree": 3, "disagree": 0}, "mean_difference": -0.967, "mean_absolute_difference_as_percent_of_the_mean_size": 1.2, "mean_absolute_difference_in_changes_between_members_as_percent_of_their_mean_size": 4.8}}}, {"quantity": "the free energy of the whole reaction with the neutral reagent, between separate molecules with no explicit water at 25 °C, in kJ/mol", "methods_and_checks": ["Each cluster is a free molecule, whose name gives the bond that breaks after a dash, or as atoms 1 and 2 of its SMILES, and one step's rate isn't a film's etch rate. The functionals' values are def2-TZVPD single points by PySCF 2.15.1, in SMD water unless another continuum is named, on B3LYP-D4's structures, which a learned potential proposed, and with B3LYP-D4's vibrations. Any CCSD(T) is Psi4 1.11's DLPNO, with MP2's correction to the basis limit and ωB97M-V's solvation. The separate reactants are the cluster alone, and the etchant with its waters, each at 1 mol/L but for water, which is pure.", "Against eight measured equilibria, ωB97M-V's net reactions are 28 kJ/mol (109%) too favourable for the four in which HF replaces a borate's OH, and 6 (47%) off on average for the rest."], "members": [{"member": "Si(SiH₃)(OH)₂–SiH₃", "ωB97M-V": -309.0, "PBE0-D3(BJ)": -293.6, "r²SCAN-D4": -302.7, "LC-ωPBE-D3(BJ)": -305.2, "CCSD(T)": -303.2, "ωB97M-V in C-PCM": -307.1}, {"member": "Ge(SiH₃)(OH)₂–SiH₃", "ωB97M-V": -274.4, "PBE0-D3(BJ)": -265.5, "r²SCAN-D4": -274.1, "LC-ωPBE-D3(BJ)": -272.3, "CCSD(T)": -269.2, "ωB97M-V in C-PCM": -271.8}, {"member": "Ge(GeH₃)(OH)₂–GeH₃", "ωB97M-V": -253.8, "PBE0-D3(BJ)": -248.1, "r²SCAN-D4": -254.6, "LC-ωPBE-D3(BJ)": -252.6, "CCSD(T)": -246.2, "ωB97M-V in C-PCM": -246.0}], "agreement": {"margin": 4.0, "all methods": {"on_each_member's_sign": {"agree": 3, "disagree": 0}, "on_each_pair's_order": {"agree": 3, "disagree": 0}}, "PBE0-D3(BJ) against ωB97M-V": {"on_each_member's_sign": {"agree": 3, "disagree": 0}, "on_each_pair's_order": {"agree": 3, "disagree": 0}, "mean_difference": 10.0, "mean_absolute_difference_as_percent_of_the_mean_size": 3.6, "mean_absolute_difference_in_changes_between_members_as_percent_of_their_mean_size": 17.6}, "r²SCAN-D4 against ωB97M-V": {"on_each_member's_sign": {"agree": 3, "disagree": 0}, "on_each_pair's_order": {"agree": 3, "disagree": 0}, "mean_difference": 1.93, "mean_absolute_difference_as_percent_of_the_mean_size": 0.9, "mean_absolute_difference_in_changes_between_members_as_percent_of_their_mean_size": 12.9}, "LC-ωPBE-D3(BJ) against ωB97M-V": {"on_each_member's_sign": {"agree": 3, "disagree": 0}, "on_each_pair's_order": {"agree": 3, "disagree": 0}, "mean_difference": 2.37, "mean_absolute_difference_as_percent_of_the_mean_size": 0.8, "mean_absolute_difference_in_changes_between_members_as_percent_of_their_mean_size": 4.7}, "CCSD(T) against ωB97M-V": {"on_each_member's_sign": {"agree": 3, "disagree": 0}, "on_each_pair's_order": {"agree": 3, "disagree": 0}, "mean_difference": 6.2, "mean_absolute_difference_as_percent_of_the_mean_size": 2.2, "mean_absolute_difference_in_changes_between_members_as_percent_of_their_mean_size": 4.3}, "ωB97M-V in C-PCM against ωB97M-V": {"on_each_member's_sign": {"agree": 3, "disagree": 0}, "on_each_pair's_order": {"agree": 3, "disagree": 0}, "mean_difference": 4.1, "mean_absolute_difference_as_percent_of_the_mean_size": 1.5, "mean_absolute_difference_in_changes_between_members_as_percent_of_their_mean_size": 10.7}}}]}